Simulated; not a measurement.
{"formula": "Pt3Ge", "space_group": "C2/m", "property": "electric field gradients and quadrupole couplings", "method": {"name": "r²SCAN", "program": "dft", "known_error": "These runs use's own PAW data, which differ from the ground state's."}, "notes": ["The gradients are for atoms at rest. Vzz is the tensor's principal value of largest size. A coupling is the size of eQVzz/h, for the isotope's tabulated quadrupole moment Q (Stone, IAEA, INDC(NDS)-0833, 2021). A site's number counts its element's sites in the structure's order.", "Spin–orbit coupling is left out, which can move the gradients at and beside Pt. In our tests it moved some heavy elements' by next to nothing, and Bi's in Bi₂Se₃ by over half."], "caution": "Some of these results are doubtful; see the notes after them.", "values": {"sites": {"Pt1": {"Vzz_1e21_V_per_m2": -15.9, "asymmetry": 0.33, "Vzz_axis": "at 86° to its shortest bond (to Ge)"}, "Pt2": {"Vzz_1e21_V_per_m2": -15.9, "asymmetry": 0.02, "Vzz_axis": "along a"}, "Pt3": {"Vzz_1e21_V_per_m2": -16.5, "asymmetry": 0.4, "Vzz_axis": "along b"}, "Ge": {"Vzz_1e21_V_per_m2": -4.79, "asymmetry": 0.1, "isotope": "73Ge", "quadrupole_coupling_size_MHz": 22.7, "highest_NQR_line_MHz": 3.78}}}, "structure": {"cell": {"a": 7.864, "b": 7.893, "c": 5.478, "beta": 133.67}, "sites": [["Pt", "4g", 0, 0.1946, 0], ["Pt", "4h", 0, 0.2675, 0.5], ["Pt", "4i", 0.2789, 0, 0.6147], ["Ge", "4i", 0.2775, 0, 0.0572]], "relaxed_in": "r²SCAN", "starting_structure": "a calculated one from the Alexandria database"}, "ground_state": {"method": "r²SCAN", "program": "dft", "energy_above_hull_meV_per_atom": 3, "magnetic_order": "none"}, "notes_on_the_results": {"notes": ["By Löwdin's projections in the DFT code, Pt1's d orbitals hold 9.03 electrons, and dxy + dx²−y² − (dxz + dyz)/2 − dz² is −0.08, with z along the axis of Vzz; Pt2's d orbitals hold 9.02 electrons, and dxy + dx²−y² − (dxz + dyz)/2 − dz² is −0.06, with z along the axis of Vzz; Pt3's d orbitals hold 9.03 electrons, and dxy + dx²−y² − (dxz + dyz)/2 − dz² is −0.07, with z along the axis of Vzz. These counts move charge from anions to cations, so they compare only between sites with like neighbours, and to about 0.03 electron. A positive imbalance makes Vzz more positive, but uneven p orbitals, which aren't counted, often outweigh it.", "The gradient at Pt1, Pt2 and Pt3 is what is left of large parts that cancel.", "At Ge, a coarser mesh of k-points may change the gradient by up to a quarter, or by 0.04 × 10²¹ V/m² where it is small.", "We haven't compared a gradient at Pt1, Pt2 and Pt3 with measurement, so the known error doesn't cover it.", "The remaining notes are on the crystal's structure and ground state.", "Spin–orbit coupling takes the ground state's density of states at the Fermi level from 0.18 to 0.13 per eV per atom."]}, "run_times": {"this_property": ["r²SCAN single point with electric field gradients (8 atoms, 15×15×15 k-mesh): 34 s on 16 vCPUs (Intel Xeon).", "r²SCAN single point with electric field gradients on a coarser k-mesh as a check (8 atoms, 1,584 k-points): 90 s on 4 vCPUs (Intel Xeon).", "r²SCAN single point (8 atoms, 9×9×9 k-mesh): 13 s on 16 vCPUs (AMD EPYC).", "Together these used 19 vCPU-minutes."]}}